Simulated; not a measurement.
{"step": "AlH3(N(CH3)3)* → AlH2(N(CH3)3)* + H*", "face": "Ru(0001)", "about": "Part of a network of reactions for the thermal atomic layer deposition of Ru on itself. The slab was cut from the crystal at rev-vdW-DF2's lattice (a = 2.711, c = 4.276 Å), and is 6.4 Å thick, with its lowest 50% of atoms held. In rev-vdW-DF2's tests of this slab with Cl, CO and an adatom, a finer k-mesh than the energies' moved an energy of adsorption by up to 0.01 eV (0.5%), a wider cell (where the site was the same) by 0.01 eV (0.6%), and more held layers by 0.07 eV (3.3%), where the percentages are of those energies' mean size.", "method": "Plane-wave PAW DFT in our DFT code. rev-vdW-DF2 made the structures and vibrations, from starts that learned potentials proposed, and r²SCAN+rVV10, optB88-vdW and RPBE are single points on those structures. optB88-vdW is close kin to rev-vdW-DF2, so their agreement shows little, and RPBE has no dispersion, so it binds large fragments too weakly. A star marks what is adsorbed. Each fragment is alone in its cell on a clean face, where a film that grows is crowded and rough. Energies are electronic, with no zero-point energy unless they say so. The slab is Ru64, with its lowest 32 atoms held, in a cell of 1.02 nm² by 25 Å, with a dipole correction. Its k-mesh is 2×2 shifted for structures and 3×3 shifted for energies, which are extrapolated from a Gaussian smearing of 0.2 eV. Each energy had a search for lower electronic states. rev-vdW-DF2's also tested for a magnet, and the other methods have spin only where it found one. Wavenumbers are with the slab held still, so by the reduced mass the stretch of a bond to one of its atoms is too low, by up to about half where that atom is much the lighter. Reactants and products are each at their lowest found, and apart, from runs that aren't among those timed here. For a metal complex that any cycle doses, a whole silane, H2, O2, O3 and N2O, that is only among the forms in which it lands from the gas. Free molecules and solids were relaxed in rev-vdW-DF2 too, in cells and meshes of their own, and each method has one cutoff for them and the slab. Atoms count as bonded within 1.22 times the sum of their covalent radii plus 0.1 Å, and hollows of different stacking aren't told apart.", "search": "The learned potential PET-MAD began 18 scans and 40 guesses with the bonds half made, and refined the lowest, which it also tried at 24 other places. Another learned potential climbed from 32 copies of the lowest tops. DFT tried 2 of the lowest paths, and a lower one may exist. Moves between sites and conformers are taken to be faster than the step. One calculator jumped between all these structures, which is the likely cause of any warning on its trajectory's energy.", "known_errors": ["Against 15 barriers of small molecules on Ru, Rh, Ir and NiAl, derived from measurements (three are those of functionals that match molecular beams, one of them RPBE), the mean absolute error was 0.41 eV (46% of the mean size) in rev-vdW-DF2, 0.50 (55%) in r²SCAN+rVV10, 0.35 (39%) in optB88-vdW and 0.16 (18%) in RPBE. On average rev-vdW-DF2 put the 7 from the gas 0.56 eV (77%) too low, the 5 splittings on the surface 0.29 eV (31%) too low and the 3 recombinations 0.28 eV (22%) too high. In rev-vdW-DF2, 29 differences between them of over 0.2 eV (0.87 on average) were 58% off, and 86% had the right sign. So rev-vdW-DF2 missed our pass mark (0.2 eV and 25%, with differences under 50% off and 85% right in sign). RPBE met it. Trends between faces are barely tested. No measured case had a halogen, a precursor or a large ligand, or was on Mo or a silicide.", "In all 26 whole reactions that were checked against tabulated enthalpies (of metal halides, carbonyls and RuO₄), all four methods put the way from the gaseous precursor to the film too far uphill, by a mean 1.6 to 1.9 eV a molecule (47% to 57% of the mean size). Their spread doesn't show this error, and how it's shared among the steps is unknown.", "A random 162 steps were searched again on PET-MAD alone, about three times as hard and from another seed. In rev-vdW-DF2 its top was over 0.1 eV lower (about 14% of a typical barrier) in 24, and that much higher in 11. Only 10 of the lower ones were converged saddles that lead to the products, and those were at most 0.5 eV lower.", "As a test of the program alone, VASP made r²SCAN+rVV10 single points on the same structures for 1099 steps of smaller fragments without spin. Its barriers differed from our DFT code's by a mean 0.004 eV (0.6% of their mean size), and by at most 0.03."], "outcome": "The top is a saddle that was converged on DFT's forces, with a negative curvature along its mode. DFT relaxations from its two sides gave the structures before and after it. Those could stop at 0.05 eV/Å, so either may be a shelf and no true minimum.", "top_above_the_reactants_eV": {"rev-vdW-DF2": 0.1, "r²SCAN+rVV10": 0.11, "optB88-vdW": 0.12, "RPBE": 0.12, "range": "0.02 eV, 18% of their mean size (0.02 eV without RPBE)"}, "top_above_the_free_molecule_eV": {"rev-vdW-DF2": -4.06, "r²SCAN+rVV10": -4.65, "optB88-vdW": -3.84, "RPBE": -2.91, "range": "1.74 eV, 45% of their mean size (0.81 eV without RPBE)", "signs": "agree"}, "reaction_energy_eV": {"rev-vdW-DF2": -0.02, "r²SCAN+rVV10": 0.0, "optB88-vdW": 0.01, "RPBE": -0.02, "range": "0.03 eV, of values near zero (0.03 eV without RPBE)", "signs": "too near zero to tell"}, "rates": {"about": "By transition-state theory, at kT/h over the highest in free energy of the top and the two sides, with no tunnelling, diffusion or count of equivalent paths. Where two fragments meet, a constant is per site, and is to be multiplied by both coverages. The adsorbate's atoms vibrate harmonically on a rigid slab, with imaginary modes and those under 50 cm⁻¹ raised to that, which understates the entropy of what is loosely bound.", "°C": [200, 300, 400], "forward": {"rev-vdW-DF2_zero_point_change_to_the_top_eV": -0.07, "rev-vdW-DF2_prefactor_over_the_top_at_300_°C_per_s": "2.6e+13", "log10_rate_constant_per_s": {"rev-vdW-DF2": [13.0, 13.1, 13.1], "r²SCAN+rVV10": [12.9, 13.0, 13.1], "optB88-vdW": [12.8, 12.9, 13.1], "RPBE": [12.8, 13.0, 13.1], "range": [0.2, 0.2, 0.0], "range_without_RPBE": [0.2, 0.2, 0.0]}}, "backward": {"rev-vdW-DF2_zero_point_change_to_the_top_eV": -0.04, "rev-vdW-DF2_prefactor_over_the_top_at_300_°C_per_s": "2.5e+13", "log10_rate_constant_per_s": {"rev-vdW-DF2": [12.5, 12.7, 12.8], "r²SCAN+rVV10": [12.6, 12.8, 12.9], "optB88-vdW": [12.6, 12.8, 13.0], "RPBE": [12.3, 12.6, 12.8], "range": [0.3, 0.2, 0.2], "range_without_RPBE": [0.1, 0.1, 0.2]}}, "from_the_gas": {"about": "Of an ideal gas that is trapped at every collision, and then either leaves or takes this step, on 15 sites a nm².", "collisions_per_site_and_s_at_10_Pa": [8600.0, 7800.0, 7200.0], "log10_chance_per_collision": {"rev-vdW-DF2": [0.0, 0.0, 0.0], "r²SCAN+rVV10": [0.0, 0.0, 0.0], "optB88-vdW": [0.0, 0.0, 0.0], "RPBE": [0.0, 0.0, 0.0], "range": [0.0, 0.0, 0.0], "range_without_RPBE": [0.0, 0.0, 0.0]}}}, "in_rev-vdW-DF2": {"apart": {"AlH3(N(CH3)3)*": "Al to 3 Ru; H to 1 Ru (×3)", "AlH2(N(CH3)3)*": "Al to 3 Ru; H to 1 Ru (×2)", "H*": "H to 3 Ru"}, "along_the_path": {"before": {"eV_against_the_top_on_the_structures_mesh": -0.11, "parting_Al1–H16_Å": 1.85, "bonded": "Al to 3 Ru; H to 1 Ru (×3)"}, "top": {"eV_against_the_top_on_the_structures_mesh": 0.0, "parting_Al1–H16_Å": 2.52, "bonded": "Al to 3 Ru; H to 1 Ru (×3)"}, "after": {"eV_against_the_top_on_the_structures_mesh": -0.09, "parting_Al1–H16_Å": 3.15, "bonded": "Al to 3 Ru; H to 1 Ru (×2); H to 3 Ru"}}, "at_the_top": {"bonds_to_the_slab_Å": {"Al1–Ru(s)": [2.4, 2.44, 2.44], "H15–Ru(s)": [1.72], "H16–Ru(s)": [1.68], "H17–Ru(s)": [1.72]}, "own_bonds_Å": {"Al1–N6": 2.0, "C2–N6": 1.49, "N6–C7": 1.49, "N6–C11": 1.49, "Al1–H15": 1.86, "Al1–H17": 1.86}, "bader_charge_e": 0.9, "bader_charges_e": {"Al1": 2.06, "C2": 0.28, "N6": -1.16, "C7": 0.27, "C11": 0.27}, "work_function_eV": {"clean": 5.3, "with_it": 2.95}, "d_band_centre_of_the_bonded_atoms_when_clean_eV": -1.46, "largest_move_of_a_slab_atom_Å": 0.14, "wavenumbers_cm-1": "435i 49 50 60 132 153 162 170 230 271 272 283 288 394 405 408 410 411 553 798 851 861 973 977 1036 1085 1086 1224 1225 1227 1394 1395 1425 1433 1434 1435 1452 1455 1464 1586 1599 1717 2930 2931 2936 3016 3017 3018 3041 3043 3044", "structure_Å": "Al1 0.00 0.00 1.82; C2 -0.01 -1.06 4.48; H3 0.88 -1.63 4.17; H4 -0.90 -1.62 4.17; H5 0.00 -0.93 5.57; N6 0.00 0.26 3.80; C7 1.23 1.02 4.18; H8 1.24 1.19 5.27; H9 2.11 0.45 3.87; H10 1.23 1.99 3.65; C11 -1.22 1.04 4.18; H12 -1.21 2.00 3.65; H13 -2.11 0.48 3.87; H14 -1.23 1.20 5.27; H15 -1.54 -1.05 1.77; H16 0.00 2.50 1.48; H17 1.54 -1.05 1.77; Ru(s) -1.44 -0.90 0.06; Ru(s) 0.00 1.62 0.05; Ru(s) 1.44 -0.90 0.06"}}, "doubts": ["Some of these results are doubtful; see the notes after them."], "notes_on_the_results": {"doubts": ["On PET-MAD the molecule broke as it landed in 41 of 112 tries, so it probably also has a faster way to split than this one."]}, "run_times": ["a search for a fragment's poses with the learned potential PET-MAD (81 atoms): 772 s on 16 vCPUs (AMD EPYC).", "a search for a step's saddles with the learned potential PET-MAD (81 atoms): 613 s on 16 vCPUs (AMD EPYC).", "rev-vdW-DF2 search for a saddle and its ends in our DFT code, with the learned potential PET-MAD choosing the steps (81 atoms): 532 s on 16 vCPUs (Intel Xeon).", "rev-vdW-DF2 relaxation of a slab in our DFT code (64 atoms): 29 s on 16 vCPUs (AMD EPYC).", "rev-vdW-DF2 single point on a slab in our DFT code, with a search for lower electronic states, 3 runs (64 to 81 atoms): 18 to 400 s each on 16 vCPUs (AMD EPYC, Intel Xeon).", "r²SCAN+rVV10 single point on a slab in our DFT code, with a search for lower electronic states, 2 runs (64 to 81 atoms): 115 to 167 s each on 16 vCPUs (AMD EPYC).", "optB88-vdW single point on a slab in our DFT code, with a search for lower electronic states, 2 runs (64 to 81 atoms): 35 to 125 s each on 16 vCPUs (AMD EPYC, Intel Xeon).", "RPBE single point on a slab in our DFT code, with a search for lower electronic states, 2 runs (64 to 81 atoms): 31 to 65 s each on 16 vCPUs (AMD EPYC, Intel Xeon).", "searches for saddles and their ends with a learned potential, and not DFT (81 atoms): 26 s on one shared H100.", "rev-vdW-DF2 force constants of an adsorbate by finite differences in our DFT code, 3 runs (81 atoms): 389 to 1,642 s each on 16 vCPUs (AMD EPYC, Intel Xeon)."]}